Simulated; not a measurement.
{"series": "Responses to fields and strains: AlN with 3 Si on cation sites and 1 cation vacancy, in a cell of 48 formula units, as a film", "what_changes": "the strain", "about": "These values are gathered from the members' own records, and the series may have further members that aren't given here. A pair of members is compared in the methods that have both. The methods disagree on it if two put it in opposite orders, each by more than any stated margin, and it's otherwise too close to tell if one is within that margin. Signs are counted likewise. A percentage is null where the mean size is within the margin. Agreement between methods doesn't show that they're right.", "quantities": [{"quantity": "the wurtzite phase's static permittivity along c", "methods_and_checks": ["DFT, for one domain at 0 K, from structures that the learned potential PET-MAD proposed. Each functional has its own relaxations. Against measurements, the static permittivity of stress-free cells in r²SCAN+rVV10 had errors of −35 to +15% (9 values) in AlN and its alloys."], "members": [{"member": "-3%", "r²SCAN+rVV10": 8.83, "r²SCAN": 8.85, "PBEsol": 9.44, "LDA": 9.21}, {"member": "-2%", "r²SCAN+rVV10": 8.97, "r²SCAN": 9.0, "PBEsol": 9.6, "LDA": 9.36}, {"member": "-1%", "r²SCAN+rVV10": 9.13, "r²SCAN": 9.16, "PBEsol": 9.79, "LDA": 9.54}, {"member": "0%", "r²SCAN+rVV10": 9.31, "r²SCAN": 9.33, "PBEsol": 10.0, "LDA": 9.75}, {"member": "1%", "r²SCAN+rVV10": 9.51, "r²SCAN": 9.52, "PBEsol": 10.23, "LDA": 9.98}, {"member": "2%", "r²SCAN+rVV10": 9.73, "r²SCAN": 9.73, "PBEsol": 10.51, "LDA": 10.25}, {"member": "3%", "r²SCAN+rVV10": 10.0, "r²SCAN": 9.98, "PBEsol": 10.84, "LDA": 10.57}], "agreement": {"margin": 0.05, "all methods": {"on_each_member's_sign": {"agree": 7, "disagree": 0}, "on_each_pair's_order": {"agree": 21, "disagree": 0}}, "r²SCAN against r²SCAN+rVV10": {"on_each_member's_sign": {"agree": 7, "disagree": 0}, "on_each_pair's_order": {"agree": 21, "disagree": 0}, "mean_difference": 0.0129, "mean_absolute_difference_as_percent_of_the_mean_size": 0.2, "mean_absolute_difference_in_changes_between_members_as_percent_of_their_mean_size": 4.1}, "PBEsol against r²SCAN+rVV10": {"on_each_member's_sign": {"agree": 7, "disagree": 0}, "on_each_pair's_order": {"agree": 21, "disagree": 0}, "mean_difference": 0.704, "mean_absolute_difference_as_percent_of_the_mean_size": 7.5, "mean_absolute_difference_in_changes_between_members_as_percent_of_their_mean_size": 19.4}, "LDA against r²SCAN+rVV10": {"on_each_member's_sign": {"agree": 7, "disagree": 0}, "on_each_pair's_order": {"agree": 21, "disagree": 0}, "mean_difference": 0.454, "mean_absolute_difference_as_percent_of_the_mean_size": 4.9, "mean_absolute_difference_in_changes_between_members_as_percent_of_their_mean_size": 16.5}}}, {"quantity": "the wurtzite phase's e33, in C/m²", "methods_and_checks": ["DFT, for one domain at 0 K, from structures that the learned potential PET-MAD proposed. Each functional has its own relaxations. Against measurements, the constants e of stress-free cells in r²SCAN+rVV10 had errors of −13 to +24% (14 values) in AlN and its alloys."], "members": [{"member": "-3%", "r²SCAN+rVV10": 1.03, "r²SCAN": 0.99, "PBEsol": 1.09, "LDA": 1.15}, {"member": "-2%", "r²SCAN+rVV10": 1.18, "r²SCAN": 1.14, "PBEsol": 1.25, "LDA": 1.31}, {"member": "-1%", "r²SCAN+rVV10": 1.34, "r²SCAN": 1.29, "PBEsol": 1.41, "LDA": 1.48}, {"member": "0%", "r²SCAN+rVV10": 1.51, "r²SCAN": 1.46, "PBEsol": 1.6, "LDA": 1.66}, {"member": "1%", "r²SCAN+rVV10": 1.7, "r²SCAN": 1.65, "PBEsol": 1.8, "LDA": 1.86}, {"member": "2%", "r²SCAN+rVV10": 1.91, "r²SCAN": 1.85, "PBEsol": 2.02, "LDA": 2.09}, {"member": "3%", "r²SCAN+rVV10": 2.14, "r²SCAN": 2.08, "PBEsol": 2.28, "LDA": 2.35}], "agreement": {"margin": 0.015, "all methods": {"on_each_member's_sign": {"agree": 7, "disagree": 0}, "on_each_pair's_order": {"agree": 21, "disagree": 0}}, "r²SCAN against r²SCAN+rVV10": {"on_each_member's_sign": {"agree": 7, "disagree": 0}, "on_each_pair's_order": {"agree": 21, "disagree": 0}, "mean_difference": -0.05, "mean_absolute_difference_as_percent_of_the_mean_size": 3.2, "mean_absolute_difference_in_changes_between_members_as_percent_of_their_mean_size": 1.9}, "PBEsol against r²SCAN+rVV10": {"on_each_member's_sign": {"agree": 7, "disagree": 0}, "on_each_pair's_order": {"agree": 21, "disagree": 0}, "mean_difference": 0.0914, "mean_absolute_difference_as_percent_of_the_mean_size": 5.9, "mean_absolute_difference_in_changes_between_members_as_percent_of_their_mean_size": 6.8}, "LDA against r²SCAN+rVV10": {"on_each_member's_sign": {"agree": 7, "disagree": 0}, "on_each_pair's_order": {"agree": 21, "disagree": 0}, "mean_difference": 0.156, "mean_absolute_difference_as_percent_of_the_mean_size": 10.1, "mean_absolute_difference_in_changes_between_members_as_percent_of_their_mean_size": 7.6}}}, {"quantity": "the wurtzite phase's d33 with its plane clamped, in pm/V", "methods_and_checks": ["DFT, for one domain at 0 K, from structures that the learned potential PET-MAD proposed. Each functional has its own relaxations. Against measurements, the constants d of stress-free cells in r²SCAN+rVV10 had errors of −22 to +28% (9 values) in AlN and its alloys."], "members": [{"member": "-3%", "r²SCAN+rVV10": 2.24, "r²SCAN": 2.16, "PBEsol": 2.56, "LDA": 2.58}, {"member": "-2%", "r²SCAN+rVV10": 2.74, "r²SCAN": 2.64, "PBEsol": 3.13, "LDA": 3.13}, {"member": "-1%", "r²SCAN+rVV10": 3.33, "r²SCAN": 3.22, "PBEsol": 3.81, "LDA": 3.8}, {"member": "0%", "r²SCAN+rVV10": 4.04, "r²SCAN": 3.92, "PBEsol": 4.66, "LDA": 4.63}, {"member": "1%", "r²SCAN+rVV10": 4.93, "r²SCAN": 4.77, "PBEsol": 5.71, "LDA": 5.67}, {"member": "2%", "r²SCAN+rVV10": 6.05, "r²SCAN": 5.84, "PBEsol": 7.08, "LDA": 7.02}, {"member": "3%", "r²SCAN+rVV10": 7.52, "r²SCAN": 7.23, "PBEsol": 8.93, "LDA": 8.86}], "agreement": {"margin": 0.05, "all methods": {"on_each_member's_sign": {"agree": 7, "disagree": 0}, "on_each_pair's_order": {"agree": 21, "disagree": 0}}, "r²SCAN against r²SCAN+rVV10": {"on_each_member's_sign": {"agree": 7, "disagree": 0}, "on_each_pair's_order": {"agree": 21, "disagree": 0}, "mean_difference": -0.153, "mean_absolute_difference_as_percent_of_the_mean_size": 3.5, "mean_absolute_difference_in_changes_between_members_as_percent_of_their_mean_size": 3.7}, "PBEsol against r²SCAN+rVV10": {"on_each_member's_sign": {"agree": 7, "disagree": 0}, "on_each_pair's_order": {"agree": 21, "disagree": 0}, "mean_difference": 0.719, "mean_absolute_difference_as_percent_of_the_mean_size": 16.3, "mean_absolute_difference_in_changes_between_members_as_percent_of_their_mean_size": 20.2}, "LDA against r²SCAN+rVV10": {"on_each_member's_sign": {"agree": 7, "disagree": 0}, "on_each_pair's_order": {"agree": 21, "disagree": 0}, "mean_difference": 0.691, "mean_absolute_difference_as_percent_of_the_mean_size": 15.7, "mean_absolute_difference_in_changes_between_members_as_percent_of_their_mean_size": 18.4}}}, {"quantity": "the wurtzite phase's thickness coupling kt², in %", "methods_and_checks": ["DFT, for one domain at 0 K, from structures that the learned potential PET-MAD proposed. Each functional has its own relaxations. Against measurements, the coupling of stress-free cells in r²SCAN+rVV10 had errors of −4 to +94% (7 values) in AlN and its alloys."], "members": [{"member": "-3%", "r²SCAN+rVV10": 2.9, "r²SCAN": 2.7, "PBEsol": 3.2, "LDA": 3.5}, {"member": "-2%", "r²SCAN+rVV10": 3.9, "r²SCAN": 3.6, "PBEsol": 4.4, "LDA": 4.7}, {"member": "-1%", "r²SCAN+rVV10": 5.2, "r²SCAN": 4.9, "PBEsol": 5.9, "LDA": 6.2}, {"member": "0%", "r²SCAN+rVV10": 6.9, "r²SCAN": 6.5, "PBEsol": 7.7, "LDA": 8.2}, {"member": "1%", "r²SCAN+rVV10": 9.1, "r²SCAN": 8.5, "PBEsol": 10.2, "LDA": 10.7}, {"member": "2%", "r²SCAN+rVV10": 11.8, "r²SCAN": 11.1, "PBEsol": 13.3, "LDA": 13.9}, {"member": "3%", "r²SCAN+rVV10": 15.4, "r²SCAN": 14.5, "PBEsol": 17.5, "LDA": 18.2}], "agreement": {"margin": 0.15, "all methods": {"on_each_member's_sign": {"agree": 7, "disagree": 0}, "on_each_pair's_order": {"agree": 21, "disagree": 0}}, "r²SCAN against r²SCAN+rVV10": {"on_each_member's_sign": {"agree": 7, "disagree": 0}, "on_each_pair's_order": {"agree": 21, "disagree": 0}, "mean_difference": -0.486, "mean_absolute_difference_as_percent_of_the_mean_size": 6.2, "mean_absolute_difference_in_changes_between_members_as_percent_of_their_mean_size": 5.6}, "PBEsol against r²SCAN+rVV10": {"on_each_member's_sign": {"agree": 7, "disagree": 0}, "on_each_pair's_order": {"agree": 21, "disagree": 0}, "mean_difference": 1.0, "mean_absolute_difference_as_percent_of_the_mean_size": 12.7, "mean_absolute_difference_in_changes_between_members_as_percent_of_their_mean_size": 13.6}, "LDA against r²SCAN+rVV10": {"on_each_member's_sign": {"agree": 7, "disagree": 0}, "on_each_pair's_order": {"agree": 21, "disagree": 0}, "mean_difference": 1.46, "mean_absolute_difference_as_percent_of_the_mean_size": 18.5, "mean_absolute_difference_in_changes_between_members_as_percent_of_their_mean_size": 17.1}}}, {"quantity": "the wurtzite phase's C33, in GPa", "methods_and_checks": ["DFT, for one domain at 0 K, from structures that the learned potential PET-MAD proposed. Each functional has its own relaxations. Against measurements, the stiffness of stress-free cells in r²SCAN+rVV10 had errors of −16 to +14% (19 values) in AlN and its alloys."], "members": [{"member": "-3%", "r²SCAN+rVV10": 460.0, "r²SCAN": 458.0, "PBEsol": 427.0, "LDA": 447.0}, {"member": "-2%", "r²SCAN+rVV10": 431.0, "r²SCAN": 430.0, "PBEsol": 399.0, "LDA": 417.0}, {"member": "-1%", "r²SCAN+rVV10": 402.0, "r²SCAN": 402.0, "PBEsol": 371.0, "LDA": 388.0}, {"member": "0%", "r²SCAN+rVV10": 374.0, "r²SCAN": 374.0, "PBEsol": 343.0, "LDA": 359.0}, {"member": "1%", "r²SCAN+rVV10": 345.0, "r²SCAN": 346.0, "PBEsol": 315.0, "LDA": 329.0}, {"member": "2%", "r²SCAN+rVV10": 316.0, "r²SCAN": 317.0, "PBEsol": 286.0, "LDA": 298.0}, {"member": "3%", "r²SCAN+rVV10": 285.0, "r²SCAN": 287.0, "PBEsol": 255.0, "LDA": 265.0}], "agreement": {"margin": 1.5, "all methods": {"on_each_member's_sign": {"agree": 7, "disagree": 0}, "on_each_pair's_order": {"agree": 21, "disagree": 0}}, "r²SCAN against r²SCAN+rVV10": {"on_each_member's_sign": {"agree": 7, "disagree": 0}, "on_each_pair's_order": {"agree": 21, "disagree": 0}, "mean_difference": 0.143, "mean_absolute_difference_as_percent_of_the_mean_size": 0.3, "mean_absolute_difference_in_changes_between_members_as_percent_of_their_mean_size": 2.1}, "PBEsol against r²SCAN+rVV10": {"on_each_member's_sign": {"agree": 7, "disagree": 0}, "on_each_pair's_order": {"agree": 21, "disagree": 0}, "mean_difference": -31.0, "mean_absolute_difference_as_percent_of_the_mean_size": 8.3, "mean_absolute_difference_in_changes_between_members_as_percent_of_their_mean_size": 1.7}, "LDA against r²SCAN+rVV10": {"on_each_member's_sign": {"agree": 7, "disagree": 0}, "on_each_pair's_order": {"agree": 21, "disagree": 0}, "mean_difference": -15.7, "mean_absolute_difference_as_percent_of_the_mean_size": 4.2, "mean_absolute_difference_in_changes_between_members_as_percent_of_their_mean_size": 3.8}}}]}